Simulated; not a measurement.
{"material": "Fm-3m Th(111) on Pm-3m ZrRu(111)", "family": "joints between two conductors", "design": {"substrate": "ZrRu", "film": "Th", "fit": 1}, "method": "One abrupt interface between two stoichiometric slabs in vacuum, at 0 K, with the film strained to the substrate. Indices are on the axes of each space group's standard setting. Each crystal was relaxed beforehand in r²SCAN+rVV10 in VASP. The learned potential PET-MAD ranked its faces and endings, and with D3 chose the arrangement, and but for magnetic metals and some other magnets set the film's thinning and inner displacements and each slab's far face, which DFT holds as they are. r²SCAN+rVV10 in our DFT code (PAW, 480 eV, dipole correction) relaxed up to 6 Å on each side of the interface, and the same atoms of each slab alone, for up to three pairs of endings. The values are those of the pair with the highest work of separation less the cost of its two cuts, which is the potential's less what the bare slabs gain in DFT.", "check_against_measurements": {"summary": "The works were compared with published values for 30 pairs. The 6 pairs of solid elements, whose values rest on estimated surface energies, were 0.27 J/m² off (root mean square), but the 24 of a metal on a carbide, nitride or boride, mostly measured as liquid drops and then raised by 28% (the median by which the solid metals' calculated surface energies exceed their liquids' measured surface tensions), were 1.3 J/m² too high on average, and their differences hardly beat predicting none (1.15 against 1.26 J/m²). The work functions of 41 faces, nearly all of elements, were 0.31 eV off, and 0.11 eV too low on average. Works between other compounds, and the distance, are unchecked. About a fifth of the library was added after this comparison: most of its magnets, ordered alloys and semimetals, every crystal of over 24 atoms, and those with Pr, Nd or a noble gas.", "properties": {"work of separation": {"bar": "missed, with an error in a change of 1.18 J/m², against a bar of 0.45 and 1.44 for predicting no change", "least_change_taken_as_resolved": "1.45 J/m²"}, "contact potential": {"bar": "missed, with an error in a change of 0.41 eV, against a bar of 0.30 and 0.82 for predicting no change", "least_change_taken_as_resolved": "0.45 eV"}}}, "warnings": ["Nothing tests how far the two crystals would react in time, or whether this interface could be grown. Other faces, endings or oxygen contents can give very different values."], "substrate": {"formula": "ZrRu", "space_group": "Pm-3m", "lattice_lengths_A": [3.254, 3.254, 3.254], "face": "(111)", "cells_in_the_ending": 1, "outer_planes_before_relaxing": "Ru, Zr at 0.9 Å, Ru at 1.9 Å, Zr at 2.8 Å", "on_the_relaxed_bare_face": "each element's outermost atom lies at a depth of 0.0 Å for Ru and 0.6 Å for Zr", "bare_work_function_eV": 4.1}, "film": {"formula": "Th", "space_group": "Fm-3m", "lattice_lengths_A": [5.022, 5.022, 5.022], "face": "(111)", "cells_in_the_ending": 1, "outer_planes_before_relaxing": "Th, Th at 2.9 Å", "note": "The lattice lengths are the unstrained crystal's, and the bare levels the strained film's.", "bare_work_function_eV": 3.59}, "fit": "7 cells of Th(111) on 4 of ZrRu(111), with [3-1-2] along [10-1], in 73.4 Å² and 84 atoms; the film is strained by −2.0% and −2.0% in the plane and +1.2% along its normal", "values": {"work_of_separation_J_per_m2": 3.93, "shortest_distance_across_A": 2.6, "contact_potential_eV": -0.52}, "standard_errors": {}, "definitions": {"work_of_separation_J_per_m2": "The energy to part the interface into two relaxed slabs, with the film still strained.", "shortest_distance_across_A": "The shortest distance between an atom of the substrate and one of the film.", "contact_potential_eV": "The film's work function less the substrate's, on the bare faces that join."}, "search": ["the learned potential PET-MAD, with D3's dispersion, relaxed 32 placings of 2 pairs of endings, and has a work of separation of 4.06 J/m² for this one", "ZrRu ends, before relaxing and in one cell of its face, in Ru, Zr at 0.9 Å, Ru at 1.9 Å, Zr at 2.8 Å"], "other_endings": [], "bonding": "shortest distance across 2.60 Å (Th–Ru, the film's atom first); contacts within 1.17 times their covalent radii and 0.7 Å of both atoms' shortest: Th–Ru 16.4 per nm² at 2.60–3.34 Å, Th–Zr 5.5 per nm² at 3.24–3.28 Å", "structure": {"cell_A": [[9.204, 0.0, 0.0], [-4.602, 7.971, 0.0], [0.0, 0.0, 35.84]], "symbols": "Zr Ru Zr Ru Zr Ru Zr Ru Zr Ru Zr Ru Zr Ru Zr Ru Zr Ru Zr Ru Zr Ru Zr Ru Zr Ru Zr Ru Zr Ru Zr Ru Zr Ru Zr Ru Zr Ru Zr Ru Zr Ru Zr Ru Zr Ru Zr Ru Zr Ru Zr Ru Zr Ru Zr Ru Th Th Th Th Th Th Th Th Th Th Th Th Th Th Th Th Th Th Th Th Th Th Th Th Th Th Th Th", "substrate_atoms": 56, "positions_from_the_learned_potential_A": [[0.0, 2.66, 6.59], [2.3, 1.32, 7.53], [4.6, 7.97, 8.28], [-0.0, 2.65, 9.26], [2.3, 1.33, 10.21], [4.6, 7.97, 11.16], [-0.0, 2.66, 12.11], [2.3, 1.33, 13.05], [-4.6, 7.97, 13.99], [0.02, 2.65, 14.93], [2.34, 1.31, 15.86], [4.6, 7.97, 16.77], [0.1, 2.55, 17.75], [2.36, 1.35, 18.58], [-2.3, 6.64, 6.59], [-0.0, 5.31, 7.53], [6.9, 3.98, 8.28], [-2.3, 6.64, 9.26], [-0.0, 5.31, 10.21], [6.9, 3.98, 11.16], [-2.3, 6.64, 12.11], [-0.0, 5.31, 13.05], [-2.3, 4.0, 13.99], [-2.31, 6.64, 14.93], [-0.01, 5.31, 15.87], [-2.28, 3.98, 16.78], [-2.42, 6.61, 17.77], [0.0, 5.32, 18.54], [4.6, 2.66, 6.59], [6.9, 1.32, 7.53], [-0.0, 7.97, 8.28], [4.6, 2.65, 9.26], [6.9, 1.33, 10.21], [-0.0, 7.97, 11.16], [4.6, 2.66, 12.11], [6.9, 1.33, 13.05], [0.0, 7.97, 13.99], [4.6, 2.66, 14.92], [6.9, 1.37, 15.84], [-0.02, 7.97, 16.78], [4.61, 2.68, 17.81], [6.85, 1.34, 18.57], [2.3, 6.64, 6.59], [4.6, 5.31, 7.53], [2.3, 3.98, 8.28], [2.3, 6.64, 9.26], [4.6, 5.31, 10.21], [2.3, 3.98, 11.16], [2.3, 6.64, 12.11], [4.6, 5.31, 13.05], [2.3, 3.98, 13.99], [2.3, 6.66, 14.92], [4.58, 5.3, 15.86], [2.31, 4.01, 16.79], [2.32, 6.76, 17.7], [4.6, 5.3, 18.61], [1.41, 1.57, 29.25], [3.4, 1.18, 26.49], [5.13, 0.65, 23.64], [4.65, 2.72, 21.14], [7.33, 0.43, 29.25], [0.11, 0.04, 26.49], [-2.69, 7.58, 23.72], [1.3, 1.55, 20.99], [5.36, 6.13, 29.25], [-1.86, 5.73, 26.49], [-0.07, 5.31, 22.86], [-0.28, 7.7, 19.95], [-0.56, 7.27, 29.25], [1.43, 6.87, 26.49], [3.17, 6.37, 23.63], [7.44, 0.11, 20.81], [2.07, 4.99, 29.25], [4.06, 4.6, 26.49], [5.93, 4.2, 23.78], [5.49, 6.2, 20.99], [4.7, 2.71, 29.25], [6.69, 2.32, 26.49], [-0.82, 1.9, 23.56], [-1.8, 3.78, 19.99], [-1.22, 3.85, 29.25], [0.77, 3.46, 26.49], [2.51, 3.08, 23.73], [2.23, 4.47, 19.96]], "relaxed_positions_A": [[0.0, 2.66, 6.59], [2.3, 1.32, 7.53], [4.6, 7.97, 8.28], [-0.0, 2.65, 9.26], [2.3, 1.33, 10.21], [4.6, 7.97, 11.16], [0.0, 2.66, 12.11], [2.3, 1.33, 13.05], [-4.6, 7.97, 13.98], [0.02, 2.65, 14.92], [2.33, 1.31, 15.85], [4.61, 7.97, 16.74], [0.08, 2.59, 17.74], [2.37, 1.37, 18.62], [-2.3, 6.64, 6.59], [-0.0, 5.31, 7.53], [6.9, 3.98, 8.28], [-2.3, 6.64, 9.26], [-0.0, 5.31, 10.21], [6.9, 3.98, 11.16], [-2.3, 6.64, 12.11], [0.0, 5.31, 13.05], [-2.3, 3.99, 13.97], [-2.31, 6.63, 14.92], [0.0, 5.31, 15.82], [-2.28, 3.98, 16.78], [-2.39, 6.61, 17.72], [0.01, 5.31, 18.49], [4.6, 2.66, 6.59], [6.9, 1.32, 7.53], [-0.0, 7.97, 8.28], [4.6, 2.65, 9.26], [6.9, 1.33, 10.21], [-0.0, 7.97, 11.16], [4.6, 2.66, 12.11], [6.9, 1.33, 13.05], [0.01, 7.97, 13.98], [4.61, 2.65, 14.93], [6.91, 1.35, 15.85], [-0.01, 7.95, 16.78], [4.6, 2.66, 17.75], [6.82, 1.36, 18.61], [2.3, 6.64, 6.59], [4.6, 5.31, 7.53], [2.3, 3.98, 8.28], [2.3, 6.64, 9.26], [4.6, 5.31, 10.21], [2.3, 3.98, 11.16], [2.3, 6.64, 12.11], [4.6, 5.31, 13.05], [2.31, 3.98, 13.98], [2.3, 6.65, 14.92], [4.59, 5.3, 15.84], [2.31, 4.0, 16.77], [2.33, 6.72, 17.71], [4.62, 5.25, 18.64], [1.35, 1.52, 29.33], [3.34, 1.13, 26.56], [5.3, 0.68, 23.7], [4.68, 2.66, 21.04], [7.27, 0.39, 29.33], [0.05, -0.01, 26.56], [-2.49, 7.54, 23.69], [1.24, 1.5, 20.96], [5.3, 6.08, 29.33], [-1.92, 5.69, 26.56], [0.03, 5.31, 23.26], [-0.3, 7.59, 20.02], [-0.62, 7.22, 29.33], [1.37, 6.82, 26.56], [3.24, 6.4, 23.64], [7.4, 0.27, 20.9], [2.01, 4.94, 29.33], [4.0, 4.55, 26.56], [6.03, 4.2, 23.76], [5.33, 6.19, 20.97], [4.64, 2.66, 29.33], [6.63, 2.27, 26.56], [-0.61, 1.99, 23.61], [-1.76, 3.88, 20.07], [-1.28, 3.8, 29.33], [0.71, 3.41, 26.56], [2.62, 3.07, 23.77], [2.18, 4.47, 20.08]], "largest_force_eV_per_A": 0.181}, "run_times": ["structure search with the learned potential PET-MAD and D3 (84 atoms): 153 s on 16 vCPUs (AMD EPYC).", "r²SCAN+rVV10 relaxation of a slab in our DFT code (84 atoms): 1,043 s on 16 vCPUs (AMD EPYC).", "r²SCAN+rVV10 single point of a slab in our DFT code, 2 runs (56 to 84 atoms): 47 to 349 s each on 16 vCPUs (AMD EPYC, Intel Xeon).", "r²SCAN+rVV10 relaxation of a slab in our DFT code (56 atoms): 58 s on 16 vCPUs (Intel Xeon).", "r²SCAN+rVV10 relaxation of a slab in our DFT code (28 atoms): 359 s on 16 vCPUs (Intel Xeon).", "r²SCAN+rVV10 single point of a slab in our DFT code (28 atoms): 95 s on 16 vCPUs (AMD EPYC)."]}